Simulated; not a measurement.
{"formula": "Cs3CeEr2S6", "space_group": "C2/m", "property": "relaxed structure and formation energy", "method": {"name": "r²SCAN+rVV10", "program": "our DFT code", "known_error": "On compounds with a large volume per atom in our tests, it missed measured formation enthalpies by 0.06 eV per atom and volumes by 1.7% on average. Its competing phases and elements may have used any of our builds. Put on one zero, their energies agreed within 0.13 meV per atom in nine of ten, but about one magnetic run in fifty ended in another state."}, "notes": ["A learned potential took the relaxation's first steps, and DFT finished it. No distortion of lower symmetry was looked for, except any that an order of spins or orbitals brings, so the crystal may be unstable against one.", "The hull is built from a list of measured and predicted phases of these elements, in the same method. Most of those were relaxed by a learned potential and then loosely by DFT, which in a few left the potential's cell as it was.", "A label such as Cs1 counts that element's sites, in the structure's order.", "The formation energy is relative to bcc Cs, fcc Ce, hcp Er (taken without spin, though weak 5d moments would lower that metal by about 20 meV per atom in r²SCAN with 4f frozen) and orthorhombic S₈.", "Our list of phases has no other structure of this formula, so none was compared.", "Er is calculated as trivalent, with its 4f electrons held in the core, so their moment and levels are left out. Its PAW file is pslibrary's, regenerated with an added f projector that was set by agreement with VASP.", "Holding 4f in the core leaves false steps in formation energy from one lanthanide to the next. The energy above the hull mostly cancels these steps. r²SCAN leaves the 4f electron of trivalent Ce at the Fermi level, which can make an insulator a metal. A partly filled 4f shell has several states in r²SCAN, and a calculation can end in one that is up to 0.1 eV per atom above the lowest. A frozen 4f shell overstates the lanthanides' contraction. In our r²SCAN tests against measured cells, insulators' volumes were typically 2% too large with Pr or Nd and 1 to 2% too small with Dy to Tm, against 0.5% too large with Y, La or Lu.", "Its gap is called direct or indirect in the zone of the magnetic cell, which is twice as large as the crystal's primitive cell and folds its bands.", "Beside the open 4f shell of trivalent Ce, Eu or Yb, the gap in r²SCAN+rVV10 usually opens at the 4f levels, and was 4 to 8 times too narrow in our tests on five oxides.", "r²SCAN+rVV10 can choose the wrong magnetic order, or give one to a crystal that really has none.", "The moment on Ce is the spin alone, without the orbital moment, which opposes the spin and is usually larger."], "structure": {"cell": {"a": 7.094, "b": 12.287, "c": 8.355, "beta": 106.44}, "sites": [["Cs", "2a", 0, 0, 0], ["Cs", "4g", 0, 0.3351, 0], ["Ce", "2d", 0, 0.5, 0.5], ["Er", "4h", 0, 0.1668, 0.5], ["S", "4i", 0.2148, 0, 0.6826], ["S", "8j", 0.2342, 0.327, 0.6835]], "relaxed_in": "r²SCAN+rVV10", "before_relaxation": {"source": "a calculated one from the Alexandria database", "space_group": "C2/m", "cell": {"a": 7.174, "b": 12.424, "c": 8.4, "beta": 106.55}, "sites": [["Cs", "2a", 0, 0, 0], ["Cs", "4g", 0, 0.3343, 0], ["Ce", "2d", 0, 0.5, 0.5], ["Er", "4h", 0, 0.1667, 0.5], ["S", "4i", 0.2167, 0, 0.6811], ["S", "8j", 0.2324, 0.3282, 0.6816]]}}, "values": {"formation_energy_eV_per_atom": -2.154, "energy_above_hull_meV_per_atom": 9, "band_gap_eV": 0.6, "gap_is_direct": true, "least_direct_gap_eV": 0.6, "density_g_per_cm3": 5.07, "volume_Å3_per_atom": 29.1, "magnetic_order_without_the_4f_moments_of_Er": "antiferromagnetic", "kind_of_order_is_decided_in_this_method": true, "net_moment_without_the_4f_moments_of_Er_μB_per_formula_unit": 0.0, "dimensions_of_bonding": 3, "is_polar": false, "nearest_neighbours_Å": {"Er–S": 2.74, "Ce–S": 2.86, "Cs–S": 3.41}, "neighbours": {"Cs1": "6 S (2 at 3.41 and 4 at 3.50 Å)", "Cs2": "6 S (2 at 3.42, 2 at 3.49 and 2 at 3.50 Å)", "Ce": "6 S at 2.86 Å [CeS₆ octahedron, angles 84 to 96°]", "Er": "6 S (2 at 2.74 and 4 at 2.75 Å) [ErS₆ octahedron, angles 83 to 94°]", "S1": "2 Er at 2.74 Å, 1 Ce at 2.86 Å and 3 Cs (1 at 3.41 and 2 at 3.49 Å)", "S2": "2 Er at 2.75 Å, 1 Ce at 2.86 Å and 3 Cs (1 at 3.42 and 2 at 3.50 Å)"}, "lowest_mixture_of_other_formulas": [{"formula": "CsErS2", "space_group": "P6_3/mmc", "share_of_atoms": 0.667, "formation_energy_eV_per_atom": -2.178, "structure_is_by_analogy": true}, {"formula": "CsCeS2", "space_group": "P6_3/mmc", "share_of_atoms": 0.333, "formation_energy_eV_per_atom": -2.132, "structure_is_by_analogy": true}], "energy_above_that_mixture_meV_per_atom": 9}, "notes_on_the_results": {"notes": ["Through its 6 S, Ce shares edges with 6 Er. Through its 6 S, Er shares edges with 3 Ce and 3 Er. That count leaves out Cs."]}, "run_times": {"relaxation_and_ground_state": ["The learned potential PET-OMat, first guess at the structure, which DFT may not use (12 atoms): 9 s on 4 vCPUs (AMD EPYC).", "Our DFT code, r²SCAN+rVV10 single point, 3 runs (12 atoms): from 17 s (36 k-points, light settings) to 40 s (36 k-points, spin-polarised, light settings) on 4 vCPUs (Intel Xeon), summing to 94 s.", "Our DFT code, r²SCAN+rVV10 single point, 5 runs (spin-polarised): from 8 s (12 atoms, 42 k-points, light settings) to 2.0 min (24 atoms, 72 k-points) on 16 vCPUs (Intel Xeon), summing to 3.1 min.", "Our DFT code, r²SCAN+rVV10 relaxation (12 atoms, 63 k-points, spin-polarised, 4 steps): 89 s on 16 vCPUs (Intel Xeon).", "Our DFT code, r²SCAN+rVV10 single point, 6 runs (spin-polarised): from 16 s (24 atoms, 21 k-points, light settings) to 46 s (12 atoms, 128 k-points) on 16 vCPUs (Intel Xeon), summing to 2.9 min.", "Our DFT code, r²SCAN+rVV10 single point (12 atoms, 36 k-points, spin-polarised, light settings): 42 s on 4 vCPUs (Intel Xeon).", "Our DFT code, r²SCAN+rVV10 single point with band energies, 3 runs (24 atoms, 72 k-points, spin-polarised): from 77 s (bands at 45 k-points) to 2.9 min (bands at 128 k-points) on 16 vCPUs, summing to 6.2 min.", "Together these used 3.8 vCPU-hours."]}}